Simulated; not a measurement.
{"formula": "Ba3BiO3Cl3", "space_group": "Pnma", "property": "band gap", "method": {"name": "HSE06, without phonons or spin–orbit coupling, but for the values that name the coupling", "program": "dft", "known_error": "In our tests on 56 compounds of Tl, Pb or Bi, HSE06 without spin–orbit coupling missed the measured gap by 0.5 eV on average, and was usually too wide."}, "notes": ["The change that spin–orbit coupling makes to the gap is from HSE06 made self-consistent with it.", "HSE06's band edges weren't searched for again with the coupling, so its gap with that may really be narrower.", "In our tests on 16 gaps under 4 eV, HSE06 with the coupling was 0.2 eV narrower than measured on average, and it can be 1 eV narrower in an ionic crystal.", "Coordinates of k are in the reciprocal axes of the conventional cell."], "caution": "The crystal's structure or ground state is in some doubt; see the notes after the results.", "structure": {"cell": {"a": 7.008, "b": 12.008, "c": 11.963}, "sites": [["Ba", "4c", 0.1479, 0.25, 0.0244], ["Ba", "8d", 0.1714, 0.0685, 0.3884], ["Bi", "4c", 0.0962, 0.25, 0.6309], ["O", "4c", 0.2839, 0.25, 0.4985], ["O", "8d", 0.0712, 0.6277, 0.4444], ["Cl", "4c", 0.4143, 0.25, 0.234], ["Cl", "8d", 0.1135, 0.5061, 0.135]], "relaxed_in": "r²SCAN+rVV10", "starting_structure": "a measured one from the Crystallography Open Database"}, "values": {"band_gap_eV": 5.14, "gap_type": "direct", "valence_top_at": "Γ", "conduction_bottom_at": "Γ", "least_direct_gap_eV": 5.14, "band_gap_with_spin_orbit_eV": 4.98, "gap_type_with_spin_orbit": "indirect, but nearly direct", "least_direct_gap_with_spin_orbit_eV": 5.0}, "ground_state": {"method": "r²SCAN+rVV10", "program": "dft", "energy_above_hull_meV_per_atom": 0, "band_gap_eV": 4.3, "band_gap_with_spin_orbit_eV": 4.15, "magnetic_order": "none"}, "notes_on_the_results": {"notes": ["The valence bands are as high at the zone-boundary point k = (0.5, 0, 0.5), to within 0.01 eV.", "The remaining notes are on the crystal's structure and ground state.", "The ground state's band edges weren't searched for again with spin–orbit coupling, so its gap with that may be too wide."]}, "run_times": {"this_property": ["HSE06 single point with band energies, 2 runs (40 atoms, 4 k-points): 30 s (bands at 2 k-points) and 44 s (bands at 7 k-points) on 32 vCPUs (AMD EPYC).", "HSE06+SOC single point with band energies (40 atoms, 4 k-points, bands at 2 k-points): 3.1 min on 32 vCPUs (AMD EPYC).", "Together these used 2.3 vCPU-hours."]}}